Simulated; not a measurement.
{"formula": "Tl3I2Cl", "space_group": "C2/c", "property": "spin–orbit splittings at the band edges", "method": {"name": "r²SCAN with spin–orbit coupling", "program": "dft", "known_error": "In our tests on 11 semiconductors with no atom heavier than tellurium, r²SCAN's split-off energies were typically 5% under the measured ones (in Carrier and Wei, arXiv:cond-mat/0403409), while its gaps are usually too narrow, and its spin splittings have had only one test against measurement (Sakano et al., arXiv:1205.3005)."}, "notes": ["The bands, and so the gap, were made self-consistent with spin–orbit coupling, with no atom moved.", "The crystal has an inversion, which with time reversal keeps every level twofold, so no band's spins are split.", "Coordinates of k are in the reciprocal axes of the conventional cell.", "The remaining notes are on the crystal's structure and ground state.", "Without spin–orbit coupling, the gap in r²SCAN+rVV10 of a halide of Tl or Pb is typically about 10% too narrow.", "With spin–orbit coupling a gap in r²SCAN+rVV10 is usually too narrow, so it needn't be nearer the real one than the gap without."], "values": {"r²SCAN_gap_without_the_coupling_eV": 2.4, "r²SCAN_gap_with_the_coupling_eV": 2.09, "valence_top_at": "zone-boundary point k = (0.5, 0.5, 0)", "conduction_bottom_at": "near k = (0.56, 0.49, −0.02)", "valence_spin_splitting_meV": 0, "valence_spin_splitting_coefficient_α_eV_Å": 0, "conduction_spin_splitting_meV": 0, "conduction_spin_splitting_coefficient_α_eV_Å": 0}, "structure": {"cell": {"a": 14.829, "b": 6.805, "c": 9.627, "beta": 108.85}, "sites": [["Tl", "4e", 0, -0.0233, 0.25], ["Tl", "8f", 0.1441, 0.495, 0.5725], ["I", "8f", 0.1779, 0.0058, 0.0887], ["Cl", "4e", 0, 0.4269, 0.25]], "relaxed_in": "r²SCAN+rVV10", "starting_structure": "a calculated one from the Alexandria database"}, "ground_state": {"method": "r²SCAN+rVV10", "program": "dft", "energy_above_hull_meV_per_atom": 40, "magnetic_order": "none"}, "notes_on_the_results": {"notes": ["Without the coupling, neither edge is a threefold level that lies clear of the other bands, so no split-off energy is given."]}, "run_times": {"this_property": ["r²SCAN single point, 2 runs (12 atoms): 28 s (30 k-points) and 50 s (96 k-points) on 4 vCPUs (Intel Xeon).", "r²SCAN single point with band energies (12 atoms, 30 k-points, bands at 59 k-points): 17 s on 16 vCPUs (Intel Xeon).", "r²SCAN single point with band energies (12 atoms, 30 k-points, bands at 24 k-points): 41 s on 4 vCPUs (Intel Xeon).", "r²SCAN+SOC single point with band energies (12 atoms, 30 k-points, with a search for the band edges over many further k-points): 27 s on 16 vCPUs (Intel Xeon).", "Together these used 20 vCPU-minutes."]}}